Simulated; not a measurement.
{"series": "Ions by the loss of CF3 from SiHₙ(CF3), in the gas", "what_changes": "the number of H ligands, n", "about": "These values are gathered from the members' own records, and the series may have further members that aren't given here. A pair of members is compared in the methods that have both. The methods disagree on it if two put it in opposite orders, each by more than any stated margin, and it's otherwise too close to tell if one is within that margin. Signs are counted likewise. A percentage is null where the mean size is within the margin. Agreement between methods doesn't show that they're right.", "quantities": [{"quantity": "the threshold at 0 K of dissociative attachment, with the electron on what is lost, in eV", "methods_and_checks": ["A threshold is the least energy that an electron has to bring for the parts at rest, with no barrier or resonance calculated, and a negative one means that the step gives out energy. Single points in PySCF, in a triple-zeta basis with diffuse functions (quadruple zeta for CCSD(T)), on ωB97X-D3(BJ) structures, with a shared spin–orbit shift and, unless the value is vertical, zero-point energy. A member may never have been made. Each ion has the lowest form that any start reached. Other isomers weren't searched for, and may lie lower. Thresholds of attachment aren't checked against measurements."], "members": [{"member": "e⁻ + Si(CF3) → Si + CF3⁻", "ωB97M-V": 1.1, "PBE0-D3(BJ)": 1.22, "r²SCAN-D4": 1.15, "B2GP-PLYP-D3(BJ)": 1.1, "CCSD(T)": 1.06}, {"member": "e⁻ + SiH(CF3) → SiH + CF3⁻", "ωB97M-V": 1.3, "PBE0-D3(BJ)": 1.35, "r²SCAN-D4": 1.27, "B2GP-PLYP-D3(BJ)": 1.28, "CCSD(T)": 1.28}, {"member": "e⁻ + SiH2(CF3) → SiH2 + CF3⁻", "ωB97M-V": 0.72, "PBE0-D3(BJ)": 1.19, "r²SCAN-D4": 1.26, "B2GP-PLYP-D3(BJ)": 0.97, "CCSD(T)": 0.84}, {"member": "e⁻ + SiH3(CF3) → SiH3 + CF3⁻", "ωB97M-V": 1.89, "PBE0-D3(BJ)": 1.91, "r²SCAN-D4": 1.8, "B2GP-PLYP-D3(BJ)": 1.9, "CCSD(T)": 1.88}], "agreement": {"margin": 0.05, "all methods": {"on_each_member's_sign": {"agree": 4, "disagree": 0}, "on_each_pair's_order": {"agree": 4, "disagree": 1, "too_close_to_tell": 1}}, "PBE0-D3(BJ) against ωB97M-V": {"on_each_member's_sign": {"agree": 4, "disagree": 0}, "on_each_pair's_order": {"agree": 5, "disagree": 0, "too_close_to_tell": 1}, "mean_difference": 0.165, "mean_absolute_difference_as_percent_of_the_mean_size": 13.2, "mean_absolute_difference_in_changes_between_members_as_percent_of_their_mean_size": 38.3}, "r²SCAN-D4 against ωB97M-V": {"on_each_member's_sign": {"agree": 4, "disagree": 0}, "on_each_pair's_order": {"agree": 4, "disagree": 1, "too_close_to_tell": 1}, "mean_difference": 0.117, "mean_absolute_difference_as_percent_of_the_mean_size": 14.2, "mean_absolute_difference_in_changes_between_members_as_percent_of_their_mean_size": 53.1}, "B2GP-PLYP-D3(BJ) against ωB97M-V": {"on_each_member's_sign": {"agree": 4, "disagree": 0}, "on_each_pair's_order": {"agree": 6, "disagree": 0}, "mean_difference": 0.06, "mean_absolute_difference_as_percent_of_the_mean_size": 5.6, "mean_absolute_difference_in_changes_between_members_as_percent_of_their_mean_size": 22.1}, "CCSD(T) against ωB97M-V": {"on_each_member's_sign": {"agree": 4, "disagree": 0}, "on_each_pair's_order": {"agree": 6, "disagree": 0}, "mean_difference": 0.0125, "mean_absolute_difference_as_percent_of_the_mean_size": 3.8, "mean_absolute_difference_in_changes_between_members_as_percent_of_their_mean_size": 13.2}}}, {"quantity": "the threshold at 0 K of dissociative ionisation, in eV", "methods_and_checks": ["A threshold is the least energy that an electron has to bring for the parts at rest, with no barrier or resonance calculated, and a negative one means that the step gives out energy. Single points in PySCF, in a triple-zeta basis with diffuse functions (quadruple zeta for CCSD(T)), on ωB97X-D3(BJ) structures, with a shared spin–orbit shift and, unless the value is vertical, zero-point energy. A member may never have been made. Each ion has the lowest form that any start reached. Other isomers weren't searched for, and may lie lower. The check that follows covers only the members that are marked as within it. On 16 measured thresholds of dissociative ionisation (of halomethanes, three hydrides and three carbonyls), ωB97M-V is off by a mean of 0.25 eV (2.1%), which passes the limit of 3% that was set beforehand, as do its trends."], "members": [{"member": "e⁻ + Si(CF3) → Si⁺ + CF3 + 2 e⁻", "ωB97M-V": 10.83, "PBE0-D3(BJ)": 10.91, "r²SCAN-D4": 10.95, "B2GP-PLYP-D3(BJ)": 10.75, "CCSD(T)": 10.94}, {"member": "e⁻ + SiH(CF3) → SiH⁺ + CF3 + 2 e⁻", "ωB97M-V": 10.87, "PBE0-D3(BJ)": 10.92, "r²SCAN-D4": 10.98, "B2GP-PLYP-D3(BJ)": 10.8, "CCSD(T)": 10.96}, {"member": "e⁻ + SiH2(CF3) → SiH2⁺ + CF3 + 2 e⁻", "ωB97M-V": 11.61, "PBE0-D3(BJ)": 11.62, "r²SCAN-D4": 11.63, "B2GP-PLYP-D3(BJ)": 11.53, "CCSD(T)": 11.71}, {"member": "e⁻ + SiH3(CF3) → SiH3⁺ + CF3 + 2 e⁻", "ωB97M-V": 11.7, "PBE0-D3(BJ)": 11.63, "r²SCAN-D4": 11.64, "B2GP-PLYP-D3(BJ)": 11.57, "CCSD(T)": 11.74}], "agreement": {"margin": 0.05, "all methods": {"on_each_member's_sign": {"agree": 4, "disagree": 0}, "on_each_pair's_order": {"agree": 4, "disagree": 0, "too_close_to_tell": 2}}, "PBE0-D3(BJ) against ωB97M-V": {"on_each_member's_sign": {"agree": 4, "disagree": 0}, "on_each_pair's_order": {"agree": 4, "disagree": 0, "too_close_to_tell": 2}, "mean_difference": 0.0175, "mean_absolute_difference_as_percent_of_the_mean_size": 0.5, "mean_absolute_difference_in_changes_between_members_as_percent_of_their_mean_size": 14.6}, "r²SCAN-D4 against ωB97M-V": {"on_each_member's_sign": {"agree": 4, "disagree": 0}, "on_each_pair's_order": {"agree": 4, "disagree": 0, "too_close_to_tell": 2}, "mean_difference": 0.0475, "mean_absolute_difference_as_percent_of_the_mean_size": 0.7, "mean_absolute_difference_in_changes_between_members_as_percent_of_their_mean_size": 18.8}, "B2GP-PLYP-D3(BJ) against ωB97M-V": {"on_each_member's_sign": {"agree": 4, "disagree": 0}, "on_each_pair's_order": {"agree": 4, "disagree": 0, "too_close_to_tell": 2}, "mean_difference": -0.09, "mean_absolute_difference_as_percent_of_the_mean_size": 0.8, "mean_absolute_difference_in_changes_between_members_as_percent_of_their_mean_size": 5.4}, "CCSD(T) against ωB97M-V": {"on_each_member's_sign": {"agree": 4, "disagree": 0}, "on_each_pair's_order": {"agree": 4, "disagree": 0, "too_close_to_tell": 2}, "mean_difference": 0.085, "mean_absolute_difference_as_percent_of_the_mean_size": 0.8, "mean_absolute_difference_in_changes_between_members_as_percent_of_their_mean_size": 6.6}}}, {"quantity": "the threshold at 0 K of dissociative attachment, with the electron on what remains, in eV", "methods_and_checks": ["A threshold is the least energy that an electron has to bring for the parts at rest, with no barrier or resonance calculated, and a negative one means that the step gives out energy. Single points in PySCF, in a triple-zeta basis with diffuse functions (quadruple zeta for CCSD(T)), on ωB97X-D3(BJ) structures, with a shared spin–orbit shift and, unless the value is vertical, zero-point energy. A member may never have been made. Each ion has the lowest form that any start reached. Other isomers weren't searched for, and may lie lower. Thresholds of attachment aren't checked against measurements."], "members": [{"member": "e⁻ + Si(CF3) → Si⁻ + CF3", "ωB97M-V": 1.65, "PBE0-D3(BJ)": 1.28, "r²SCAN-D4": 1.13, "B2GP-PLYP-D3(BJ)": 1.5, "CCSD(T)": 1.42}, {"member": "e⁻ + SiH(CF3) → SiH⁻ + CF3", "ωB97M-V": 2.01, "PBE0-D3(BJ)": 1.5, "r²SCAN-D4": 1.32, "B2GP-PLYP-D3(BJ)": 1.79, "CCSD(T)": 1.8}, {"member": "e⁻ + SiH2(CF3) → SiH2⁻ + CF3", "ωB97M-V": 1.58, "PBE0-D3(BJ)": 1.44, "r²SCAN-D4": 1.39, "B2GP-PLYP-D3(BJ)": 1.6, "CCSD(T)": 1.54}, {"member": "e⁻ + SiH3(CF3) → SiH3⁻ + CF3", "ωB97M-V": 2.27, "PBE0-D3(BJ)": 2.09, "r²SCAN-D4": 2.03, "B2GP-PLYP-D3(BJ)": 2.31, "CCSD(T)": 2.27}], "agreement": {"margin": 0.05, "all methods": {"on_each_member's_sign": {"agree": 4, "disagree": 0}, "on_each_pair's_order": {"agree": 4, "disagree": 2}}, "PBE0-D3(BJ) against ωB97M-V": {"on_each_member's_sign": {"agree": 4, "disagree": 0}, "on_each_pair's_order": {"agree": 5, "disagree": 1}, "mean_difference": -0.3, "mean_absolute_difference_as_percent_of_the_mean_size": 16.0, "mean_absolute_difference_in_changes_between_members_as_percent_of_their_mean_size": 53.5}, "r²SCAN-D4 against ωB97M-V": {"on_each_member's_sign": {"agree": 4, "disagree": 0}, "on_each_pair's_order": {"agree": 4, "disagree": 2}, "mean_difference": -0.41, "mean_absolute_difference_as_percent_of_the_mean_size": 21.8, "mean_absolute_difference_in_changes_between_members_as_percent_of_their_mean_size": 73.3}, "B2GP-PLYP-D3(BJ) against ωB97M-V": {"on_each_member's_sign": {"agree": 4, "disagree": 0}, "on_each_pair's_order": {"agree": 5, "disagree": 1}, "mean_difference": -0.0775, "mean_absolute_difference_as_percent_of_the_mean_size": 5.7, "mean_absolute_difference_in_changes_between_members_as_percent_of_their_mean_size": 39.1}, "CCSD(T) against ωB97M-V": {"on_each_member's_sign": {"agree": 4, "disagree": 0}, "on_each_pair's_order": {"agree": 5, "disagree": 1}, "mean_difference": -0.12, "mean_absolute_difference_as_percent_of_the_mean_size": 6.4, "mean_absolute_difference_in_changes_between_members_as_percent_of_their_mean_size": 35.4}}}]}